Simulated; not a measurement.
{"formula": "LuSb2O4Cl", "space_group": "P4/mmm", "property": "elastic stiffness", "method": {"name": "r²SCAN, from the stresses under strains of about 1% with the atoms relaxed, at 0 K", "program": "dft", "known_error": "In our tests of r²SCAN on semiconductors and insulators without moments, the bulk modulus was typically 6% from the measured one (167 crystals), and the shear modulus 4%, mostly too high (57)."}, "notes": ["The constants are the independent ones, in Voigt's notation, with x along a and y in the plane of a and b.", "The first three moduli are a polycrystal's, as Hill's means of Reuss's and Voigt's bounds, and they give the sound speeds and the Debye temperature. The hydrostatic bulk modulus is a single crystal's, in the limit of zero pressure. The minimum conductivity is Cahill's estimate of what vibrations alone would carry in the same solid fully disordered, at high temperature, and isn't the crystal's.", "An elastically stable crystal can still have unstable vibrations.", "The values leave out spin–orbit coupling.", "The remaining notes are on the crystal's structure and ground state.", "The gap in r²SCAN is typically 20 to 30% too narrow, by our tests."], "values": {"bulk_modulus_GPa": 87.2, "shear_modulus_GPa": 48.9, "young_modulus_GPa": 124, "poisson_ratio": 0.26, "elastically_stable": true, "elastic_constants_GPa": {"C11": 201, "C12": 115, "C13": 35.2, "C33": 99.8, "C44": 29.7, "C66": 115}, "density_g_per_cm3": 7.01, "hydrostatic_bulk_modulus_GPa": 77.5, "bulk_modulus_bounds_GPa": [77.5, 96.8], "shear_modulus_bounds_GPa": [41.9, 56.0], "universal_anisotropy_index": 1.9, "bulk_over_shear_modulus": 1.78, "young_moduli_along_x_y_z_GPa": [132, 132, 91.9], "linear_compressibilities_along_x_y_z_per_TPa": [2.23, 2.23, 8.45], "longitudinal_sound_speed_km_per_s": 4.66, "transverse_sound_speed_km_per_s": 2.64, "mean_sound_speed_km_per_s": 2.94, "debye_temperature_K": 352, "minimum_lattice_thermal_conductivity_W_per_m_K": 0.9}, "structure": {"cell": {"a": 3.745, "c": 8.754}, "sites": [["Lu", "1a", 0, 0, 0], ["Sb", "2h", 0.5, 0.5, 0.2765], ["O", "4i", 0, 0.5, 0.1559], ["Cl", "1b", 0, 0, 0.5]], "relaxed_in": "r²SCAN", "starting_structure": "a calculated one from the Alexandria database"}, "ground_state": {"method": "r²SCAN", "program": "dft", "energy_above_hull_meV_per_atom": 0, "magnetic_order": "none"}, "run_times": {"this_property": ["r²SCAN relaxation in a fixed cell for the elastic constants, 5 runs (8 atoms, 144 k-points): from 11 s (1 step) to 46 s (5 steps) on 4 vCPUs (Intel Xeon), summing to 2.9 min."]}}